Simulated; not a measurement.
{"material": "amorphous SiO₂/largely crystalline HfO₂ with an oxide layer of 75% Dy and 25% Ta", "family": "dipole layers between amorphous silica and largely crystalline hafnia", "design": {"dopant": "Dy", "codopant": "Ta", "share": 25}, "added_cations_1e14_per_cm2": {"Dy": 5.44, "Ta": 1.81}, "method": "Learned potentials made this structure. NEP89 quenched the two films, and PET-MAD relaxed them, and then, with every mass set to 25 u, melted the middle of the stack at 5000 K, held it at 3200 K for 4.5 ps, cooled it to 1400 K in 9 ps and then to 100 K, and relaxed it. r²SCAN in our DFT code at 500 eV (PAW, Γ point, dipole correction) then relaxed it for up to 12 steps, towards 0.12 eV/Å. Atoms tagged 0 stayed where the potentials put them, and those tagged 2 moved as one body. The undoped stacks' and crystalline oxides' values were calculated beforehand in our DFT code, with the same PAW files. A threshold shift is the vacuum step of a blank, which is the same stack with a layer of HfO₂, less this stack's. The learned potential is poor for open 4f shells, so it melted Y in place of Dy, and only the DFT relaxation tells the two apart. There Dy is trivalent, with its 4f electrons held in the core, so their levels are left out of the gap.", "check_against_measurements": "This method missed its check: for six elements, differences between mean shifts were 0.32 V off, where 0.25 was allowed and predicting no change gives 0.44. That supports a large change's direction, and not its size. The other quantities are unchecked. Measured with Dy alone, in other stacks: about −0.25 V from a 1 nm cap, of which an unknown share reached the interface (Van Elshocht et al., Journal of Vacuum Science and Technology B 27, 209, 2009).", "limits": "There is no silicon channel, gate metal or fixed charge, and the layer was put at the interface by hand. The potentials have no explicit long-range electrostatics. PET-MAD's energies favour large dipoles more than r²SCAN's do, so it probably exaggerates differences between layers. The slab's free faces can set its gap. The melt's height is fixed by an assumed volume for each oxide, which the added thickness mostly repeats.", "note": "This is one small glass. Its step scatters from glass to glass by 0.6 to 1.2 V, depending on the layer, so only the mean of many is a prediction. A state's shares are as our DFT code divides it among the atoms, and another division would give other shares.", "caution": "Some of these results are doubtful; see the notes after them.", "zero_of_the_shifts": "The blank only adds HfO₂ to HfO₂, which should shift nothing, yet its vacuum step lies 0.26 ± 0.05 V from that of the stack with no layer, for an unknown cause. So the zero of these shifts is unsure by about that much, and those from the blank were mostly more negative than the measured ones.", "threshold_shift_of_all_cells_V": {"mean": -0.302, "standard_error": 0.072, "cells": 127, "mean_from_the_stack_with_no_layer": -0.039}, "r2SCAN": {"vacuum_step_hafnia_less_silica_eV": -1.246, "slab_gap_eV": 3.783, "highest_filled_state_shares": {"O": 0.93, "Si": 0.0, "Hf": 0.06, "Dy": 0.01, "Ta": 0.0}, "lowest_empty_state_shares": {"O": 0.43, "Si": 0.0, "Hf": 0.22, "Dy": 0.04, "Ta": 0.31}, "threshold_shift_V": -0.343, "largest_force_left_eV_per_angstrom": 0.115, "dopants": {"Dy": {"effective_coordination_number": 5.44, "oxygen_bond_angstrom": 2.249, "share_of_its_oxygens_on_Si": 0.23, "share_of_its_oxygens_on_Hf": 0.73}, "Ta": {"effective_coordination_number": 4.52, "oxygen_bond_angstrom": 1.9, "share_of_its_oxygens_on_Si": 0.11, "share_of_its_oxygens_on_Hf": 0.56}}, "Si_O_Si_bridges": 44, "oxygens_on_one_Si": 8, "O_O_bonds": 0}, "structure_from_the_learned_potentials": {"cell_angstrom": [10.5, 10.5, 29.0], "elements": "O Si O O Si O O O O O O O Si Si O O Si Si O O Si O O O O O O Si Si O Si Si O Si Si Si O Si O O O Si Si O O O O O Si Si O O Si Si O O O O O O Si O O O O Si O O O O Si O O O O Hf O O Hf O O O O O O O Hf O O O O O O Hf O O O O Hf O O O Hf Hf O O Hf Hf O O O O O O O O Hf O Hf O Hf Hf O Hf O Hf O Hf O Hf Hf O Hf O O Hf O Hf Hf O O Hf O Hf O O Dy O O Dy O O O O O Ta Dy Dy Dy O O O O Dy O Ta", "tags": "1110101000100111000001001001111110110001010111110001001000010100101100101222221122111122212121221122121111222111111212221222212121112121222112111111111111111111111111", "positions_angstrom": [[2.55, 5.386, 9.991], [2.471, 6.627, 10.99], [10.466, 1.574, 10.325], [10.174, 3.996, 5.025], [4.962, 2.429, 11.103], [6.128, 1.006, 5.503], [5.669, 1.431, 10.037], [4.032, 7.667, 8.126], [0.287, 7.834, 7.341], [8.171, 8.088, 7.691], [4.044, 1.739, 12.231], [9.475, 1.37, 5.416], [5.433, 10.312, 6.397], [3.103, 4.049, 9.294], [9.919, 8.52, 9.66], [8.594, 7.59, 11.739], [9.619, 8.668, 8.091], [2.504, 10.096, 6.659], [2.319, 4.42, 5.404], [2.261, 8.677, 5.857], [0.765, 8.012, 5.797], [6.913, 7.157, 9.703], [1.303, 0.606, 6.286], [10.314, 9.224, 5.186], [0.296, 8.675, 12.304], [5.412, 8.695, 6.08], [7.575, 3.194, 5.327], [0.824, 4.84, 12.965], [4.546, 8.576, 11.61], [4.367, 3.6, 10.162], [7.081, 7.257, 11.293], [8.928, 1.176, 10.692], [10.147, 4.15, 9.631], [4.936, 7.294, 6.822], [6.018, 4.743, 12.778], [0.586, 3.056, 10.375], [6.409, 2.52, 7.629], [6.594, 1.3, 8.691], [6.242, 6.45, 7.269], [1.956, 2.932, 9.521], [8.523, 5.543, 8.249], [9.612, 8.77, 11.227], [10.264, 0.127, 6.07], [8.084, 1.229, 9.295], [0.754, 3.639, 11.89], [3.876, 7.095, 11.637], [7.088, 4.475, 13.955], [6.131, 8.43, 11.869], [9.132, 2.937, 5.734], [0.816, 5.0, 5.657], [6.099, 10.469, 7.88], [2.076, 7.86, 9.996], [6.217, 2.586, 6.004], [9.75, 4.507, 8.123], [1.46, 6.215, 12.221], [9.269, 3.171, 7.338], [0.504, 5.069, 7.255], [4.152, 6.164, 5.946], [0.719, 6.55, 5.093], [4.264, 9.262, 10.174], [3.755, 4.588, 6.176], [6.692, 2.112, 17.906], [2.544, 9.824, 8.251], [3.454, 4.271, 7.74], [8.835, 10.172, 11.293], [7.463, 6.754, 8.262], [6.089, 3.266, 11.986], [8.488, 2.12, 11.878], [3.888, 0.28, 6.256], [4.923, 3.544, 5.678], [3.204, 8.648, 9.118], [9.679, 10.195, 7.533], [7.826, 0.007, 15.476], [2.722, 2.428, 21.955], [10.496, 2.42, 22.15], [4.126, 7.669, 22.445], [2.754, 0.671, 23.906], [8.006, 0.671, 23.906], [5.102, 4.257, 17.832], [1.321, 0.533, 20.245], [10.49, 5.916, 22.154], [8.0, 4.17, 23.921], [8.499, 2.949, 15.401], [9.009, 4.172, 20.369], [6.653, 0.758, 20.15], [4.242, 2.385, 18.24], [9.373, 4.166, 22.445], [2.75, 4.168, 23.915], [0.315, 0.665, 23.965], [1.584, 1.551, 17.879], [2.713, 5.914, 21.958], [6.557, 4.259, 19.503], [7.963, 5.914, 21.96], [10.492, 7.491, 18.746], [7.973, 2.43, 21.959], [10.496, 9.414, 22.146], [2.59, 1.308, 14.598], [1.403, 7.658, 20.192], [1.464, 2.419, 23.537], [8.003, 7.667, 23.91], [4.533, 4.931, 13.286], [5.561, 7.674, 23.975], [7.886, 5.838, 19.787], [8.259, 1.671, 16.743], [9.044, 9.008, 17.994], [1.071, 9.275, 18.21], [4.126, 4.17, 22.445], [6.715, 2.422, 23.542], [5.242, 9.419, 22.153], [9.15, 0.401, 20.251], [3.945, 0.608, 20.312], [6.505, 9.69, 18.14], [9.187, 7.716, 20.311], [1.474, 6.063, 18.22], [3.75, 9.706, 18.208], [0.311, 7.668, 23.97], [7.755, 2.579, 19.827], [5.566, 0.67, 23.968], [9.378, 7.665, 22.442], [5.559, 4.17, 23.974], [2.503, 9.438, 19.876], [4.132, 0.672, 22.441], [2.751, 7.667, 23.912], [6.71, 5.919, 23.545], [5.247, 2.423, 22.152], [0.018, 0.599, 18.727], [5.239, 5.922, 22.159], [1.663, 5.31, 16.233], [2.72, 9.418, 21.957], [2.823, 6.119, 19.802], [0.159, 7.518, 13.938], [9.218, 2.237, 18.451], [1.462, 9.415, 23.537], [0.293, 9.314, 15.115], [7.972, 9.418, 21.958], [5.243, 0.715, 18.705], [0.308, 4.166, 23.971], [9.383, 0.666, 22.44], [6.713, 9.419, 23.539], [1.563, 6.984, 15.196], [9.991, 0.526, 16.691], [1.459, 5.914, 23.541], [4.224, 6.01, 18.297], [7.734, 9.387, 19.806], [8.927, 7.58, 15.211], [3.528, 4.279, 20.218], [5.156, 7.952, 18.204], [6.705, 7.547, 19.67], [6.627, 5.838, 11.81], [2.059, 10.46, 16.387], [10.407, 4.692, 16.33], [3.993, 9.814, 15.498], [3.921, 9.474, 12.766], [3.48, 4.254, 16.396], [5.439, 1.659, 14.505], [9.144, 9.319, 16.05], [2.612, 2.336, 19.695], [7.41, 2.311, 13.619], [3.664, 3.396, 14.411], [3.954, 7.8, 20.205], [10.004, 5.562, 13.598], [6.51, 5.077, 16.808], [9.004, 6.19, 18.198], [8.433, 5.215, 15.684], [1.748, 4.366, 14.204], [4.103, 0.397, 14.004]]}, "structure_after_r2SCAN": {"cell_angstrom": [10.5, 10.5, 29.0], "elements": "O Si O O Si O O O O O O O Si Si O O Si Si O O Si O O O O O O Si Si O Si Si O Si Si Si O Si O O O Si Si O O O O O Si Si O O Si Si O O O O O O Si O O O O Si O O O O Si O O O O Hf O O Hf O O O O O O O Hf O O O O O O Hf O O O O Hf O O O Hf Hf O O Hf Hf O O O O O O O O Hf O Hf O Hf Hf O Hf O Hf O Hf O Hf Hf O Hf O O Hf O Hf Hf O O Hf O Hf O O Dy O O Dy O O O O O Ta Dy Dy Dy O O O O Dy O Ta", "tags": "1110101000100111000001001001111110110001010111110001001000010100101100101222221122111122212121221122121111222111111212221222212121112121222112111111111111111111111111", "positions_angstrom": [[2.541, 5.373, 9.952], [2.519, 6.607, 10.951], [10.517, 1.519, 10.222], [10.174, 3.996, 5.025], [4.995, 2.458, 11.106], [6.128, 1.006, 5.503], [5.686, 1.45, 10.044], [4.032, 7.667, 8.126], [0.287, 7.834, 7.341], [8.171, 8.088, 7.691], [4.068, 1.785, 12.241], [9.475, 1.37, 5.416], [5.433, 10.312, 6.397], [3.126, 4.037, 9.286], [9.929, 8.549, 9.661], [8.636, 7.616, 11.732], [9.619, 8.668, 8.091], [2.504, 10.096, 6.659], [2.319, 4.42, 5.404], [2.261, 8.677, 5.857], [0.765, 8.012, 5.797], [6.916, 7.144, 9.708], [1.303, 0.606, 6.286], [10.314, 9.224, 5.186], [0.373, 8.626, 12.286], [5.412, 8.695, 6.08], [7.575, 3.194, 5.327], [0.925, 4.741, 12.91], [4.586, 8.546, 11.563], [4.39, 3.637, 10.182], [7.133, 7.259, 11.29], [8.981, 1.168, 10.631], [10.177, 4.123, 9.616], [4.936, 7.294, 6.822], [6.147, 4.74, 12.812], [0.626, 3.003, 10.306], [6.409, 2.52, 7.629], [6.594, 1.3, 8.691], [6.242, 6.45, 7.269], [2.004, 2.895, 9.468], [8.523, 5.543, 8.249], [9.67, 8.784, 11.239], [10.264, 0.127, 6.07], [8.088, 1.158, 9.269], [0.849, 3.561, 11.823], [3.951, 7.047, 11.56], [7.259, 4.402, 13.926], [6.169, 8.43, 11.859], [9.132, 2.937, 5.734], [0.816, 5.0, 5.657], [6.099, 10.469, 7.88], [2.1, 7.863, 10.005], [6.217, 2.586, 6.004], [9.75, 4.507, 8.123], [1.55, 6.159, 12.214], [9.269, 3.171, 7.338], [0.504, 5.069, 7.255], [4.152, 6.164, 5.946], [0.719, 6.55, 5.093], [4.301, 9.26, 10.145], [3.755, 4.588, 6.176], [6.911, 1.843, 17.814], [2.544, 9.824, 8.251], [3.454, 4.271, 7.74], [8.92, 10.206, 11.346], [7.463, 6.754, 8.262], [6.132, 3.27, 11.998], [8.563, 2.207, 11.74], [3.888, 0.28, 6.256], [4.923, 3.544, 5.678], [3.216, 8.655, 9.113], [9.679, 10.195, 7.533], [8.025, -0.095, 15.376], [2.826, 2.231, 21.865], [10.6, 2.223, 22.06], [4.23, 7.472, 22.355], [2.858, 0.474, 23.816], [8.11, 0.475, 23.817], [5.239, 4.08, 17.728], [1.457, 0.356, 20.188], [10.594, 5.719, 22.064], [8.104, 3.974, 23.831], [8.674, 2.837, 15.306], [9.141, 3.971, 20.278], [6.763, 0.537, 20.076], [4.45, 2.201, 18.187], [9.477, 3.97, 22.356], [2.854, 3.971, 23.826], [0.419, 0.468, 23.875], [1.774, 1.344, 17.811], [2.817, 5.717, 21.868], [6.7, 4.024, 19.404], [8.067, 5.717, 21.87], [10.624, 7.287, 18.666], [8.076, 2.233, 21.87], [10.6, 9.218, 22.056], [2.743, 1.15, 14.628], [1.522, 7.451, 20.121], [1.568, 2.222, 23.448], [8.107, 7.47, 23.821], [4.692, 4.971, 13.377], [5.665, 7.477, 23.885], [8.001, 5.61, 19.685], [8.488, 1.543, 16.642], [9.169, 8.781, 17.884], [1.185, 9.092, 18.171], [4.23, 3.974, 22.355], [6.818, 2.225, 23.452], [5.346, 9.222, 22.064], [9.252, 0.236, 20.144], [4.072, 0.396, 20.21], [6.641, 9.463, 18.057], [9.313, 7.517, 20.217], [1.617, 5.883, 18.128], [3.864, 9.492, 18.114], [0.415, 7.471, 23.88], [7.914, 2.346, 19.729], [5.67, 0.474, 23.878], [9.482, 7.468, 22.352], [5.663, 3.974, 23.884], [2.624, 9.239, 19.795], [4.236, 0.475, 22.352], [2.854, 7.47, 23.823], [6.814, 5.723, 23.456], [5.351, 2.226, 22.063], [0.177, 0.448, 18.671], [5.343, 5.725, 22.069], [1.849, 5.122, 16.158], [2.824, 9.221, 21.867], [2.947, 5.922, 19.714], [0.339, 7.4, 13.891], [9.42, 2.101, 18.368], [1.566, 9.218, 23.448], [0.485, 9.14, 15.094], [8.076, 9.221, 21.868], [5.398, 0.5, 18.612], [0.412, 3.969, 23.882], [9.487, 0.47, 22.35], [6.816, 9.222, 23.45], [1.724, 6.824, 15.167], [10.175, 0.346, 16.643], [1.562, 5.718, 23.452], [4.338, 5.802, 18.205], [7.859, 9.166, 19.712], [9.09, 7.445, 15.129], [3.664, 4.093, 20.142], [5.277, 7.737, 18.114], [6.832, 7.333, 19.573], [6.737, 5.836, 11.836], [2.216, 10.243, 16.36], [10.61, 4.479, 16.261], [4.206, 9.658, 15.462], [3.919, 9.427, 12.71], [3.655, 4.034, 16.278], [5.604, 1.531, 14.408], [9.295, 9.175, 15.978], [2.786, 2.139, 19.611], [7.545, 2.257, 13.54], [3.792, 3.264, 14.229], [4.077, 7.604, 20.103], [10.121, 5.447, 13.572], [6.691, 4.899, 16.77], [9.142, 5.974, 18.102], [8.639, 5.092, 15.652], [1.889, 4.24, 14.101], [4.245, 0.27, 14.008]]}, "notes_on_the_results": {"known_limit": "Where our DFT code holds a lanthanide's 4f shell in the core, it uses pslibrary's PAW files with an added f projector. That projector was set by agreement with VASP, so a repeat in VASP isn't wholly independent. "}, "run_times": ["melt and quench of 2 cells with the learned potential PET-MAD, 64 runs (166 atoms): 2,088 to 6,981 s each on 4 vCPUs (AMD EPYC, Intel Xeon).", "r²SCAN relaxation in our DFT code, 127 runs (166 atoms): 126 to 1,321 s each on 16 vCPUs (AMD EPYC, Intel Xeon).", "HSE06 single point in our DFT code, 4 runs (166 atoms): 553 to 970 s each on 16 vCPUs (AMD EPYC, Intel Xeon)."]}